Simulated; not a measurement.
{"formula": "VMoB3", "space_group": "Cmcm", "property": "relaxed structure and formation energy", "method": {"name": "r²SCAN", "program": "dft", "known_error": "On alloys and other crystals with few anions or none in our tests, it missed measured formation enthalpies by 0.05 eV per atom and volumes by 1.5% on average. Its competing phases and elements may have used any of our builds. Put on one zero, their energies agreed within 0.13 meV per atom in nine of ten, but about one magnetic run in fifty ended in another state."}, "notes": ["A learned potential took the relaxation's first steps, and DFT finished it. No distortion of lower symmetry was looked for, except any that an order of spins or orbitals brings, so the crystal may be unstable against one.", "The hull is built from a list of measured and predicted phases of these elements, in the same method. Most of those were relaxed by a learned potential and then loosely by DFT, which in a few left the potential's cell as it was.", "In our tests the cohesive energies of 22 transition metals missed by 0.4 eV per atom on average, and a compound carries its elements' errors in proportion.", "The states at the Fermi level are averaged over about 0.1 eV.", "A label such as B1 counts that element's sites, in the structure's order.", "The formation energy is relative to bcc V, bcc Mo and α-rhombohedral B.", "Our list of phases has no other structure of this formula, so none was compared."], "values": {"formation_energy_eV_per_atom": -0.658, "energy_above_hull_meV_per_atom": 16, "cohesive_energy_eV_per_atom": 6.43, "band_gap_eV": 0.0, "states_at_fermi_level_per_eV_per_atom": 0.38, "unenhanced_sommerfeld_coefficient_mJ_per_K2_per_mol_of_atoms": 0.9, "density_g_per_cm3": 6.76, "volume_Å3_per_atom": 8.81, "magnetic_order": "none", "dimensions_of_bonding": 3, "is_polar": false, "nearest_neighbours_Å": {"B–B": 1.72, "Mo–B": 2.27, "V–B": 2.31}, "neighbours": {"V": "12 B at 2.31 to 2.35 Å, 2 Mo at 2.93 Å and 6 V (2 at 3.01, 2 at 3.02 and 2 at 3.08 Å)", "Mo": "7 B (2 at 2.27, 4 at 2.28 and 1 at 2.56 Å), 8 Mo (4 at 2.83, 2 at 3.02 and 2 at 3.08 Å) and 2 V at 2.93 Å", "B1": "3 B (1 at 1.72 and 2 at 1.78 Å), 2 Mo at 2.27 Å and 4 V at 2.32 Å", "B2": "3 B (1 at 1.72 and 2 at 1.73 Å) and 6 V (2 at 2.31 and 4 at 2.33 Å)", "B3": "2 B at 1.78 Å (116° apart), 5 Mo (4 at 2.28 and 1 at 2.56 Å) and 2 V at 2.35 Å"}, "lowest_mixture_of_other_formulas": [{"formula": "VB2", "space_group": "P6/mmm", "share_of_atoms": 0.6, "formation_energy_eV_per_atom": -0.774, "structure_is_from": "the Materials Project"}, {"formula": "MoB", "space_group": "I4_1/amd", "share_of_atoms": 0.4, "formation_energy_eV_per_atom": -0.525, "structure_is_from": "the Materials Project"}], "energy_above_that_mixture_meV_per_atom": 16}, "structure": {"cell": {"a": 3.08, "b": 18.91, "c": 3.025}, "sites": [["V", "4c", 0, 0.0689, 0.25], ["Mo", "4c", 0, 0.7983, 0.25], ["B", "4c", 0, 0.3867, 0.25], ["B", "4c", 0, 0.4778, 0.25], ["B", "4c", 0, 0.663, 0.25]], "relaxed_in": "r²SCAN", "before_relaxation": {"source": "a calculated one, made by putting other elements into a structure from the Materials Project or the Crystallography Open Database and relaxing it with the learned potential PET-OMat", "space_group": "Cmcm", "cell": {"a": 3.104, "b": 18.992, "c": 3.026}, "sites": [["V", "4c", 0, 0.0688, 0.25], ["Mo", "4c", 0, 0.7985, 0.25], ["B", "4c", 0, 0.3865, 0.25], ["B", "4c", 0, 0.4775, 0.25], ["B", "4c", 0, 0.6629, 0.25]]}}, "notes_on_the_results": {"notes": ["No lower state came from starting with parallel or opposed spins."]}, "run_times": {"relaxation_and_ground_state": ["r²SCAN single point, 9 runs (10 atoms): from 8 s (384 k-points, light settings) to 17 s (384 k-points, spin-polarised, light settings) on 4 vCPUs (AMD EPYC), summing to 1.9 min.", "r²SCAN single point, 4 runs (20 atoms, spin-polarised, light settings): from 10 s (192 k-points) to 22 s (240 k-points) on 16 vCPUs (AMD EPYC), summing to 59 s.", "r²SCAN relaxation, 2 runs (10 atoms): 10 s (440 k-points, 6 steps) and 12 s (1,040 k-points, 4 steps) on 16 vCPUs (AMD EPYC).", "r²SCAN single point with band energies (10 atoms, 640 k-points, bands at 414 k-points): 9 s on 16 vCPUs (AMD EPYC).", "Together these used 32 vCPU-minutes."]}}